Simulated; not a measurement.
{"formula": "K6Na3GaSb4", "space_group": "P6_3/mmc", "property": "point defect", "of": {"defect": "O on Sb's site", "site": ["Sb", "6h", 0.482, 0.964, 0.25]}, "method": {"name": "HSE06 supercell at one k-point, with the atoms held where r²SCAN+rVV10 left them after a search in PBEsol, and corrected for its size", "program": "VASP 6.6.1, with our DFT code for the band gap and the permittivities, and pydefect 0.10.1 for the correction"}, "notes": ["Charges from +1 to −1 were calculated, in a supercell of 56 atoms whose images lie 10.1 Å apart. There, at one mean-value k-point, away from Γ, VASP relaxed twelve defect structures with PBEsol, and then, with r²SCAN+rVV10, the best at each charge that the defect held. A relaxation stops, often at its first step in the second functional, once it is predicted to gain under 4 meV more in the first or 8 meV in the second, and that gain is counted. One that runs out of steps may have up to 50 meV left. The size correction (after Kumagai and Oba) uses a static permittivity of 9.8 to 12.2 by axis. Of two sites it is on the one that is lowest at a charge of +1, by 0.82 eV in PBEsol. Its other charges were started only there, and on another site its levels may differ.", "Only the nearest neighbours are listed, so longer bonds may be left out.", "The remaining notes are on the crystal's structure and ground state.", "Without spin–orbit coupling, a narrow gap in r²SCAN+rVV10 of a compound of Sb, Te, Hg or Tl can be too wide as well as too narrow."], "caution": "Some of these results are doubtful; see the notes after them.", "structure": {"cell": {"a": 10.103, "c": 10.422}, "sites": [["K", "12k", 0.208, 0.416, 0.5384], ["Na", "6h", 0.1153, 0.2306, 0.25], ["Ga", "2c", "1/3", "2/3", 0.25], ["Sb", "2a", 0, 0, 0], ["Sb", "6h", 0.482, 0.964, 0.25]], "relaxed_in": "r²SCAN+rVV10", "starting_structure": "a calculated one from the Materials Project"}, "values": {"host_band_gap_eV": 1.38}, "ground_state": {"method": "r²SCAN+rVV10", "program": "our DFT code", "energy_above_hull_meV_per_atom": 0, "magnetic_order": "none"}, "notes_on_the_results": {"notes": ["VASP then ran HSE06 on two of the defect's structures and on the perfect cell, with the atoms held. Those are the states that were stable in r²SCAN or might become so, and the hybrid hasn't tested any other charge. The valence-band top is the perfect cell's highest level, moved by r²SCAN's step from its k-point to the true top, and the gap of 1.4 eV is HSE06's by our DFT code. These values leave out spin–orbit coupling, which narrows the ground state's gap by 0.07 eV.", "As the Fermi level rises through the gap, the defect's charge seems to go from +1 to −1. (+1/−1) isn't settled: at a charge of 0, the search for a trapped electron found only one that has at most a quarter of its orbital on any one atom, and whose depth this method can't give. Such a carrier can still be a small polaron that one atom shares with its neighbours. By r²SCAN or r²SCAN+rVV10, with the self-interaction taken out, most that we examined had over two thirds of their orbital on seven atoms. Whatever that state's energy, the charges +1 and −1 cross 1.29 eV above the valence-band top and 0.09 eV below the conduction-band bottom, so the donor level is at least that deep. The charge of −1 may not be stable at all, since the state at a charge of 0 may lie lower.", "Counting from the valence-band top, the study from r²SCAN+rVV10's energies, in the same gap, has (+1/−1) unsettled at 1.09 eV. Not all of that study's levels are settled.", "At a charge of +1, it has 1 Ga at 1.84 Å, 1 Na at 2.30 Å and 2 K at 2.64 to 2.74 Å, where Sb had 1 Ga at 2.60 Å, 2 Na at 3.38 Å and 4 K at 3.61 Å (of which 3 K are now 4.48 to 5.24 Å away and 1 Na is now 4.69 Å away), and lies 1.5 Å off the site, and one K atom has moved 0.8 Å towards the defect's site. At a charge of −1, it has 1 Ga at 1.90 Å, 1 Na at 2.35 Å and 4 K at 2.73 to 2.84 Å, where Sb had 1 Ga at 2.60 Å, 2 Na at 3.38 Å and 4 K at 3.61 Å (of which 1 K is now 5.00 Å away and 1 Na is now 4.82 Å away), and lies 1.3 Å off the site, and one Ga atom has moved 1.3 Å towards the defect's site.", "At a charge of +1, HSE06 leaves a force of 0.7 eV/Å, net of any in the perfect cell, on an atom, so that state might gain up to some tenths of an eV by relaxing."], "on_the_method": {"known_error": "Twenty donors' levels were 0.13 eV from measured ones on average, but the eight deeper than 0.1 eV were 0.3 off and the worst 1.2."}}, "run_times": {"this_property": ["Our DFT code, r²SCAN single point (28 atoms, 3×3×3 k-mesh): 24 s on 4 vCPUs (AMD EPYC).", "Our DFT code, r²SCAN single point (28 atoms, 4×4×4 k-mesh): 7 s on 16 vCPUs (AMD EPYC).", "Our DFT code, r²SCAN single point with band energies, 3 runs (28 atoms, 3×3×3 k-mesh): from 12 s (bands at 6 k-points) to 18 s (bands at 18 k-points) on 16 vCPUs (AMD EPYC), summing to 45 s.", "Our DFT code, r²SCAN single point with band energies (28 atoms, 3×3×3 k-mesh, bands at 4 k-points): 36 s on 4 vCPUs (AMD EPYC).", "Our DFT code, HSE06 single point with band energies (28 atoms, 2×2×2 k-mesh, bands at 1 k-point): 2.2 min on 32 vCPUs (AMD EPYC).", "Our DFT code, r²SCAN DFPT Γ-point phonons, permittivity and Born charges with their ground state (28 atoms, 3×3×3 k-mesh, 4×4×4 k-mesh for the density and further k-points of its own for the field's response): 5.2 min on 16 vCPUs (AMD EPYC).", "pydefect, finite-size charge corrections, 18 runs: 2 to 3 s each on 4 vCPUs (AMD EPYC), summing to 43 s.", "Its runs, timed or not, include those on the perfect crystal, and the semilocal search for the defect's structures."]}}